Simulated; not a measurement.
{"formula": "La(SO4)Br", "space_group": "C2/m", "property": "effective masses", "method": {"name": "r²SCAN without spin–orbit coupling or phonons, as the bare bands' conductivity masses, averaged over each edge's carriers at 300 K", "program": "The DFT code and BoltzTraP2 26.3.1"}, "notes": ["A carrier's mass is the harmonic mean over directions.", "The distance to the next band is the least at one k-point, among the states within 0.1 eV of the edge.", "A density-of-states mass gives the effective density of states at 300 K, and can lie under the conductivity mass where a band isn't parabolic.", "Values are capped at 50 mₑ. A heavier mass is only rough, and the interpolation's noise can make it far too light.", "Coordinates of k are in the reciprocal axes of the conventional cell.", "The remaining notes are on the crystal's structure and ground state.", "The gap in r²SCAN is typically 20 to 30% too narrow, by our tests."], "caution": "Some of these results are doubtful; see the notes after them.", "values": {"electron_mass_mₑ": 25, "electron_masses_by_direction_mₑ": {"along b": 11, "along c": 40, "normal to the bc plane": "over 50"}, "electron_density_of_states_mass_mₑ": 20, "effective_density_of_conduction_states_at_300_K_per_cm3": 2.3e+21, "conduction_bottom_at": "zone-boundary point k = (1, 0, 0)", "distance_to_the_next_conduction_band_eV": 0.0, "hole_mass_mₑ": 1.2, "hole_masses_by_direction_mₑ": {"along c": 0.39, "normal to the bc plane": "over 50", "along b": "over 50"}, "hole_density_of_states_mass_mₑ": 9.4, "effective_density_of_valence_states_at_300_K_per_cm3": 7.2e+20, "valence_top_at": "Γ", "distance_to_the_next_valence_band_eV": 0.67}, "structure": {"cell": {"a": 10.284, "b": 7.167, "c": 6.745, "beta": 103.1}, "sites": [["La", "4i", 0.2388, 0, 0.1549], ["S", "4i", 0.3673, 0, 0.7446], ["Br", "4i", 0.0298, 0, 0.7561], ["O", "4i", 0.2973, 0, 0.5301], ["O", "4i", 0.4888, 0, 0.2339], ["O", "8j", 0.1755, 0.3357, 0.1473]], "relaxed_in": "r²SCAN", "starting_structure": "a calculated one from the Alexandria database"}, "ground_state": {"method": "r²SCAN", "program": "dft", "energy_above_hull_meV_per_atom": 25, "magnetic_order": "none"}, "notes_on_the_results": {"notes": ["Electrons, whose edge lies at the zone-boundary point k = (1, 0, 0): 10.9 mₑ along b, 40.3 along c and 300 normal to the bc plane, with a harmonic mean of 25.1. Their density-of-states mass, with all bands and valleys, is 20.3 mₑ. At the edge's own wavevector, the next band lies 0.15 eV higher. Among the states within 0.1 eV of the edge, that vertical distance falls to zero.", "The valence band comes within 0.02 eV of its top at the zone-boundary point k = (1, 0, 0) too.", "Holes, whose edge lies at Γ: 0.39 mₑ along c, 860 normal to the bc plane and 28000 along b, with a harmonic mean of 1.18. Their band comes within 0.02 eV of that edge at the zone-boundary point k = (1, 0, 0), where the gap counts as direct. Their density-of-states mass, with all bands and valleys, is 9.40 mₑ. At the edge's own wavevector, the next band lies 0.79 eV lower. Among the states within 0.1 eV of the edge, that vertical distance falls to about 0.67 eV.", "HSE06 puts the conduction bottom near k = (0, 0.67, 0), so the electrons' masses may differ from these.", "HSE06 puts the valence top near k = (0, 0.67, 0), so the holes' masses may differ from these."], "on_the_method": {"known_error": "We have no test on bands as narrow as its electrons', whose masses depend strongly on the functional, and whose real carriers often hop as small polarons, while in our tests the holes' masses of nine semiconductors were 13% off HSE06's."}}, "run_times": {"this_property": ["r²SCAN single point with band energies, 5 runs (14 atoms, 48 k-points): from 10 s (bands at 72 k-points) to 18 s (bands at 320 k-points) on 16 vCPUs (Intel Xeon), summing to 72 s.", "r²SCAN single point with band energies (14 atoms, 48 k-points, bands at 1 k-point): 8 s on 4 vCPUs (Intel Xeon).", "BoltzTraP2, band interpolation and Boltzmann transport (14 atoms, 15 bands, 595 irreducible k-points): 10 s on 4 vCPUs (AMD EPYC).", "Together these used 20 vCPU-minutes."]}}